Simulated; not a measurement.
{"formula": "CoTh2Br2", "space_group": "C2/m", "property": "electric field gradients and quadrupole couplings", "method": {"name": "r²SCAN+rVV10", "program": "dft", "known_error": "In our tests on 74 crystals, 83 quadrupole couplings of various elements lay typically 10% from the measured ones, and within 25% four times in five, though small ones can be far off."}, "notes": ["The gradients are for atoms at rest. Vzz is the tensor's principal value of largest size. A coupling is the size of eQVzz/h, for the isotope's tabulated quadrupole moment Q (Stone, IAEA, INDC(NDS)-0833, 2021).", "Spin–orbit coupling is left out, which can move the gradients at and beside Th. In our tests it moved some heavy elements' by next to nothing, and Bi's in Bi₂Se₃ by over half.", "We haven't compared a gradient at Th with measurement, so the known error doesn't cover it."], "caution": "Some of these results are doubtful; see the notes after them.", "values": {"sites": {"Co": {"Vzz_1e21_V_per_m2": -12.2, "asymmetry": 0.64, "isotope": "59Co", "quadrupole_coupling_size_MHz": 124, "highest_NQR_line_MHz": 25.4}, "Th": {"Vzz_1e21_V_per_m2": -23.9, "asymmetry": 0.73, "isotope": "229Th", "quadrupole_coupling_size_MHz": 1800, "highest_NQR_line_MHz": 498}, "Br": {"Vzz_1e21_V_per_m2": -2.34, "asymmetry": 0.79, "Vzz_axis": "along b", "isotope": "79Br", "quadrupole_coupling_size_MHz": 17.5, "highest_NQR_line_MHz": 9.61}}}, "structure": {"cell": {"a": 7.245, "b": 3.844, "c": 11.332, "beta": 115.4}, "sites": [["Co", "2a", 0, 0, 0], ["Th", "4i", 0.2523, 0, 0.8549], ["Br", "4i", 0.5589, 0, 0.3498]], "relaxed_in": "r²SCAN+rVV10", "starting_structure": "a calculated one from the Alexandria database"}, "ground_state": {"method": "r²SCAN+rVV10", "program": "dft", "energy_above_hull_meV_per_atom": 0, "magnetic_order": "none"}, "notes_on_the_results": {"notes": ["By Löwdin's projections, Br's p orbital along the axis of Vzz holds 1.78 electrons, and the two across it 1.76 each on average. These counts move charge from anions to cations, so they compare only between sites with like neighbours, and to about 0.03 electron. In our tests an imbalance of under 0.2 electron followed the gradient poorly.", "At Co and Th, a coarser mesh of k-points may change the gradient by up to a quarter, or by 0.04 × 10²¹ V/m² where it is small.", "The remaining notes are on the crystal's structure and ground state.", "The crystal's relaxation moved far from the starting structure."]}, "run_times": {"this_property": ["r²SCAN+rVV10 single point with electric field gradients, 2 runs (5 atoms): 14 s (1,458 k-points) and 28 s (3,240 k-points) on 16 vCPUs (Intel Xeon).", "r²SCAN+rVV10 single point (5 atoms, 676 k-points): 12 s on 16 vCPUs (Intel Xeon).", "Together these used 14 vCPU-minutes."]}}